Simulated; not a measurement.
{"formula": "BaAg2", "space_group": "P6/mmm", "property": "shifts of the vibrations at Γ with pressure", "method": {"name": "harmonic modes at Γ, from force constants by perturbation theory in r²SCAN, in cells with 2% less and more volume, with the shape and atoms relaxed", "program": "The DFT code, with our own scripts for the modes and their slopes", "known_error": "In our only test on a metal, Sb, the slope was nearly twice the measured one, while in 14 insulators without moments, half of 62 measured slopes, all under 10 cm⁻¹ per GPa, were met within 0.4."}, "notes": ["A Grüneisen parameter is −d ln ν/d ln V, and a slope is that times the frequency over the bulk modulus, both at zero pressure and 0 K.", "In our tests, two codes' Grüneisen parameters differed by up to 0.15 for lines above 170 cm⁻¹, and mostly by up to 0.4 for those from 90 to 150, and none under 90 was compared. For a line near 90 cm⁻¹ that pressure softens fast, they were −5.9 and −4.4.", "In our tests on 20 non-magnetic metals in r²SCAN, 1.5 times the k-points along each axis changed the highest line's Grüneisen parameter by 3% or less in 18, and by 10 and 14% in the other two.", "The k-points can move a metal's low modes far: in our tests a denser mesh raised one by half in one metal, and made a large imaginary one real in another."], "caution": "Some of these results are doubtful; see the notes after them.", "structure": {"cell": {"a": 4.859, "c": 4.363}, "sites": [["Ba", "1a", 0, 0, 0], ["Ag", "2d", "1/3", "2/3", 0.5]], "relaxed_in": "r²SCAN", "starting_structure": "a measured one from the Crystallography Open Database"}, "values": {"highest_mode_slope_cm-1_per_GPa": 5.1, "highest_mode_gruneisen_parameter": 1.4, "least_gruneisen_parameter_of_modes_from_50_cm-1": 0.8, "modes": [{"frequency_cm-1": 68, "symmetry": "B1g", "allowed_in": "neither Raman nor infrared", "gruneisen_parameter": 0.8, "slope_cm-1_per_GPa": 1.6, "kinetic_energy_and_motion": "Ag 100%"}, {"frequency_cm-1": 86, "symmetry": "E1u", "allowed_in": "infrared", "gruneisen_parameter": 1.9, "slope_cm-1_per_GPa": 4.8, "kinetic_energy_and_motion": "Ba 61%, Ag 39%"}, {"frequency_cm-1": 89, "symmetry": "A2u", "allowed_in": "infrared", "gruneisen_parameter": 2.1, "slope_cm-1_per_GPa": 5.4, "kinetic_energy_and_motion": "Ba 61%, Ag 39%"}, {"frequency_cm-1": 126, "symmetry": "E2g", "allowed_in": "Raman", "gruneisen_parameter": 1.4, "slope_cm-1_per_GPa": 5.1, "kinetic_energy_and_motion": "Ag 100%"}], "bulk_modulus_GPa": 34, "percent_change_of_axes_for_1_percent_of_volume": {"a": 0.17, "c": 0.67}}, "ground_state": {"method": "r²SCAN", "program": "dft", "energy_above_hull_meV_per_atom": 0, "magnetic_order": "none"}, "notes_on_the_results": {"notes": ["If it's really a metal, free electrons largely hide the infrared lines.", "A separate calculation of its harmonic spectrum, by frozen waves, found no imaginary mode at its own wavevectors.", "The remaining notes are on the crystal's structure and ground state.", "The crystal's relaxation moved far from the starting structure.", "Its volume ends 6% larger than in the measured structure from which it began, which is beyond the usual error.", "The crystal's relaxation began in space group Imma with 6 atoms in the primitive cell, and ended within 0.03 Å of the higher symmetry of space group P6/mmm."]}, "run_times": {"this_property": ["r²SCAN relaxation in a fixed cell, 5 runs (3 atoms, 2,940 k-points, 1 step): 7 to 9 s each on 16 vCPUs (AMD EPYC), summing to 39 s.", "r²SCAN DFPT Γ-point phonons with their ground state, 3 runs (3 atoms, 2,940 k-points): 2.0 to 2.4 min each on 16 vCPUs (AMD EPYC), summing to 6.4 min.", "Together these used 1.9 vCPU-hours."]}}